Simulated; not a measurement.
{"formula": "C14H8N6O4Pb", "space_group": "P2_12_12", "property": "relaxed structure and formation energy", "method": {"name": "r²SCAN+rVV10", "program": "our DFT code", "known_error": "On molecular and organic crystals with hydrogen in our tests, none with a Hubbard U, it put 14 formation energies 0.1 eV per atom below their measured enthalpies, and made volumes 5% too small, on average. Its competing phases and elements may have used any of our builds. Put on one zero, their energies agreed within 0.13 meV per atom in nine of ten, but about one magnetic run in fifty ended in another state."}, "notes": ["The values with spin–orbit coupling rest on a further run, with no atom moved. All the others leave it out. In our tests on six compounds, our DFT code and VASP differed by 0.01 eV per atom on average in the coupling's effect on the formation energy.", "The hull is built from a list of measured and predicted phases of these elements, in the same method. Most of those were relaxed by a learned potential and then loosely by DFT, which in a few left the potential's cell as it was.", "Without spin–orbit coupling, which lowers free atoms of Tl, Pb, Bi and Po, the cohesive energy is too high.", "The formation energy leaves out zero-point energy, which matters with so much hydrogen, and in our tests those of compounds rich in N–H bonds lay 0.06 to 0.19 eV per atom below their measured enthalpies.", "An organic compound can lie far above the hull and still keep, since its bonds change only over high barriers.", "The groups are judged by their atoms' distances, and leave out bonds to metals.", "A label such as C1 counts that element's sites, in the structure's order.", "The formation energy is relative to fcc Pb, graphite, O₂ molecules, N₂ molecules and H₂ molecules.", "Our list of phases has no other structure of this formula, so none was compared.", "The gap in r²SCAN+rVV10 is typically 20 to 30% too narrow, by our tests."], "values": {"formation_energy_eV_per_atom": -0.204, "energy_above_hull_meV_per_atom": 237, "cohesive_energy_eV_per_atom": 5.35, "band_gap_eV": 2.17, "gap_is_direct": false, "least_direct_gap_eV": 2.19, "density_g_per_cm3": 2.75, "volume_Å3_per_atom": 9.74, "magnetic_order": "none", "formation_energy_with_spin_orbit_eV_per_atom": -0.194, "band_gap_with_spin_orbit_eV": 2.1, "least_direct_gap_with_spin_orbit_eV": 2.1, "covalent_groups_of_non_metals_per_formula_unit": {"C7H4N3O2": 2}, "dimensions_of_bonding": 3, "is_polar": false, "nearest_neighbours_Å": {"N–H": 1.03, "C–H": 1.08, "C–O": 1.25, "C–N": 1.31, "C–C": 1.38, "Pb–O": 2.51}, "neighbours": {"Pb": "4 O (2 at 2.51 and 2 at 2.64 Å) and 2 N at 2.72 Å [PbO₄N₂ octahedron, angles 70 to 110°; 2 more N at 3.10 Å]", "C1 and C4": "1 O at 1.25 to 1.30 Å, 1 N at 1.31 to 1.35 Å and 1 C at 1.45 to 1.46 Å", "C2 and C6": "1 H at 1.08 Å, 1 N at 1.33 to 1.34 Å and 1 C at 1.38 to 1.39 Å (N–C–C 123°)", "C3 and C7": "3 C at 1.39 to 1.46 Å", "C5": "1 H at 1.08 Å and 2 C at 1.38 and 1.39 Å (C–C–C 119°)", "O1": "1 C at 1.25 Å", "O2": "1 C at 1.30 Å and 2 Pb at 2.51 and 2.64 Å", "N1": "2 C at 1.33 and 1.34 Å (119° apart) and 1 Pb at 2.72 Å", "N2": "1 H at 1.03 Å, 1 C at 1.35 Å and 1 N at 1.37 Å (C–N–N 128°)", "N3": "1 C at 1.31 Å and 1 N at 1.37 Å (C–N–N 118°)", "H1, H3 and H4": "1 C at 1.08 Å", "H2": "1 N at 1.03 Å, facing 1 O at 1.76 Å (N–H···O 167°)"}, "shortest_distances_of_other_pairs_Å": {"Pb–Pb": 3.65}, "lowest_mixture_of_other_formulas": [{"formula": "C3H6N6", "space_group": "P2_1/c", "share_of_atoms": 0.379, "formation_energy_eV_per_atom": -0.23}, {"formula": "C", "share_of_atoms": 0.303}, {"formula": "NH4CH2O2N", "space_group": "Ibam", "share_of_atoms": 0.167, "formation_energy_eV_per_atom": -0.731, "structure_is_from": "the Materials Project"}, {"formula": "PbCO3", "space_group": "Pnma", "share_of_atoms": 0.151, "formation_energy_eV_per_atom": -1.531, "structure_is_from": "the Materials Project"}], "energy_above_that_mixture_meV_per_atom": 237}, "structure": {"cell": {"a": 11.729, "b": 15.03, "c": 3.647}, "sites": [["Pb", "2a", 0, 0, 0.1686], ["C", "4c", 0.078, 0.3842, 1.0055], ["C", "4c", 0.0795, 0.2225, 0.1431], ["C", "4c", 0.1343, 0.3047, 0.1438], ["C", "4c", 0.1943, 0.8953, 0.7457], ["C", "4c", 0.203, 0.7327, 0.5902], ["C", "4c", 0.2356, 0.1543, 0.3993], ["C", "4c", 0.2464, 0.3101, 0.2762], ["O", "4c", 0.0225, 0.6143, 0.8947], ["O", "4c", 0.0884, 0.9008, 0.643], ["N", "4c", 0.1289, 0.1488, 0.2662], ["N", "4c", 0.1443, 0.4579, 1.0032], ["N", "4c", 0.2448, 0.9657, 0.8848], ["H", "4c", -0.0058, 0.2164, 0.0307], ["H", "4c", 0.1056, 0.5171, 0.9298], ["H", "4c", 0.1166, 0.7327, 0.488], ["H", "4c", 0.2283, 0.5928, 0.4983]], "relaxed_in": "r²SCAN+rVV10", "before_relaxation": {"source": "a measured one from the Crystallography Open Database", "space_group": "P2_12_12", "cell": {"a": 11.84, "b": 14.977, "c": 3.777}, "sites": [["Pb", "2a", 0, 0, 0.2048], ["C", "4c", 0.0812, 0.3849, 0.9949], ["C", "4c", 0.0827, 0.2243, 0.1506], ["C", "4c", 0.1377, 0.3064, 0.1374], ["C", "4c", 0.1926, 0.8982, 0.7718], ["C", "4c", 0.202, 0.7361, 0.5972], ["C", "4c", 0.2362, 0.1578, 0.4074], ["C", "4c", 0.2486, 0.3124, 0.2638], ["O", "4c", 0.0184, 0.6148, 0.891], ["O", "4c", 0.0863, 0.9048, 0.6776], ["N", "4c", 0.1304, 0.1508, 0.2824], ["N", "4c", 0.146, 0.4589, 0.9853], ["N", "4c", 0.2419, 0.9679, 0.9097], ["H", "4c", 0.0094, 0.2205, 0.0635], ["H", "4c", 0.1141, 0.5063, 0.9045], ["H", "4c", 0.1288, 0.7377, 0.5086], ["H", "4c", 0.2302, 0.607, 0.4976]]}}, "measured": ["Measured at an unlisted temperature: a = 11.840 Å, b = 14.977 Å and c = 3.777 Å (Yu et al., Dalton Transactions, 2009; COD 7002419). The relaxed volume is 4.0% smaller. In the measured cell, the relaxed fractional coordinates put every atom but H within 0.15 Å of its measured place, and every H within 0.23 Å. A measured place of H is often rough, above all where it was found with X-rays, which hardly see H and put it too near the atom that it is bonded to."], "notes_on_the_results": {"notes": ["DFT reaches this structure both by itself and after a learned potential has taken the relaxation's first steps. No distortion of lower symmetry was looked for, except any that an order of spins or orbitals brings, so the crystal may be unstable against one.", "Through its 4 O and 2 N, Pb shares edges with 2 Pb. That count leaves out C.", "No moments survive from a start with parallel spins.", "The band gap is indirect, from the zone-boundary point k = (0, 0, 0.5) to a point near k = (0.39, 0, 0.5). At their nearest, the two edges' k-points lie 0.21 Å⁻¹ apart. The least direct gap lies at a point near k = (0, 0.33, 0.5). Here k is in the reciprocal axes of the conventional cell."]}, "run_times": {"relaxation_and_ground_state": ["The learned potential PET-MAD, first guess at the structure, which DFT may not use (66 atoms): 32 s on 4 vCPUs (AMD EPYC).", "Our DFT code, r²SCAN+rVV10 single point, 2 runs (66 atoms, 12 k-points, spin-polarised): 17 to 21 s each on 16 vCPUs (AMD EPYC).", "Our DFT code, r²SCAN+rVV10 single point (66 atoms, 10 k-points): 27 s on 4 vCPUs (AMD EPYC).", "Our DFT code, r²SCAN+rVV10 relaxation, 4 runs (66 atoms): from 19 s (10 k-points, 6 steps) to 41 s (72 k-points, 2 steps) on 16 vCPUs (AMD EPYC), summing to 2.0 min.", "Our DFT code, r²SCAN+rVV10 single point with band energies, 3 runs (66 atoms, 20 k-points): from 21 s (bands at 10 k-points) to 55 s (bands at 65 k-points) on 16 vCPUs (AMD EPYC), summing to 1.8 min.", "Our DFT code, r²SCAN+rVV10+SOC single point with band energies (66 atoms, 10 k-points, bands at 14 k-points): 47 s on 16 vCPUs (AMD EPYC).", "Together these used 87 vCPU-minutes."]}}